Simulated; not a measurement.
{"formula": "C6H2N2S2", "space_group": "P-1", "property": "Bader charges", "method": {"name": "r²SCAN+rVV10, with Bader's analysis of the density", "program": "our DFT code", "known_error": "In our tests on over 100 crystals, our DFT code's and VASP's mean charges of an element differed by 0.01 e in the median, and by about 0.3 e at most, in perchlorates, where our DFT code's match a calculation with all the electrons."}, "notes": ["Sites are numbered by element in the order of the structure's list, and are given only where an element's atoms differ by 0.05 e or more.", "A Bader charge is not an oxidation state: in a salt it's usually smaller, and in an alloy it also counts how the atoms share the space.", "Our own script averages the atoms' charges, and gives any maximum of the density on a bond between two like atoms of a non-metal or metalloid to those atoms.", "The remaining notes are on the crystal's structure and ground state.", "In a crystal of molecules, the gap in r²SCAN+rVV10 was typically 35 to 45% narrower than by G₀W₀ in our tests."], "values": {"mean_charges_e": {"C": 0.23, "H": 0.18, "N": -1.28, "S": 0.42}, "charges_of_unlike_sites_e": {"C1": -0.4, "C2": 0.93, "C3": 0.27, "C4": -0.18, "C5": -0.19, "C6": 0.93}, "mean_basin_volumes_Å3": {"C": 10.4, "H": 5.3, "N": 20.9, "S": 22.5}}, "structure": {"cell": {"a": 5.559, "b": 8.027, "c": 8.646, "alpha": 109.85, "beta": 104.28, "gamma": 107.03}, "sites": [["C", "2i", -0.0036, -0.0039, 0.2516], ["C", "2i", 0.0441, 0.2619, 0.1686], ["C", "2i", 0.1593, 0.1722, 0.2608], ["C", "2i", 0.1816, 0.3115, 0.7082], ["C", "2i", 0.4033, 0.3065, 0.8085], ["C", "2i", 0.441, 0.2622, 0.3621], ["H", "2i", 0.1761, 0.4211, 0.663], ["H", "2i", 0.3877, 0.5893, 0.1406], ["N", "2i", 0.0549, 0.6697, 0.9129], ["N", "2i", 0.3267, 0.6664, 0.5525], ["S", "2i", 0.1277, 0.8748, 0.3535], ["S", "2i", 0.3503, 0.114, 0.8625]], "relaxed_in": "r²SCAN+rVV10", "starting_structure": "a measured one from the Crystallography Open Database"}, "ground_state": {"method": "r²SCAN+rVV10", "program": "our DFT code", "energy_above_hull_meV_per_atom": 402, "magnetic_order": "none"}, "notes_on_the_results": {"notes": ["The remaining notes are on the crystal's structure and ground state.", "Its volume ends 6% smaller than in the measured structure from which it began. The calculation leaves out thermal and zero-point expansion."]}, "run_times": {"this_property": ["Our DFT code, r²SCAN+rVV10 single point with Bader charges (24 atoms, 140 k-points): 15 s on 16 vCPUs (AMD EPYC)."]}}